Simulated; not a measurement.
{"formula": "Fe2OCl2", "space_group": "Fddd", "property": "orbital make-up of the electronic states", "method": {"name": "r²SCAN+U (U = 2.5 eV on Fe), with Löwdin's projections of the states", "program": "our DFT code", "known_error": "In our tests on eleven compounds of Cr to Ni, VASP's U, which acts on other orbitals than our DFT code's, gave the d states 1 to 9 points more of the valence edge, in one made the lowest empty state another band's, and moved the d states' centre up by up to 0.4 eV and the anion's p down by up to 0.6 in the five where those were compared, while another choice of orbitals often changes a share by 10 to 60% of itself."}, "notes": ["Our DFT code projects the states on free atoms' orbitals, made orthogonal by Löwdin's method, and our own script averages over energy, so counts and shares are approximate.", "A shell's centre is the mean energy of the middle 80% of its filled states, over all its element's atoms, and its marks are the means around their 10% and 90% points. Its count includes its share of the bonds, so a formally empty shell has one too.", "What a shell has below the lowest energy that is counted, as in the 2s bands of N, O and F, is left out, so its count can be short.", "Energies are from the valence-band top, and states are counted down to −12 eV. A shell may have gaps between its marks, so its centre is a mean and needn't be a level. Weight in a distant band can pull a mark far out, and the centre too.", "The U lowers the filled states of the shell that it acts on and raises the empty ones, so these figures depend on its size.", "The shares of the highest filled and the lowest empty state are means over any states that are degenerate with them. Those within 0.3 eV can differ, since a flatter band nearby can outweigh that state.", "The rest of the states lies in shells that aren't named, such as most elements' outer s, or in no orbital, as between the atoms. Most metals' empty p shells aren't projected on, so their neighbours' counts and shares take in part of that weight.", "The remaining notes are on the crystal's structure and ground state.", "In our tests on five chlorides and bromides, the gap in r²SCAN with a U was up to 1.5 eV too narrow.", "r²SCAN+U can choose the wrong magnetic order, or give one to a crystal that really has none."], "caution": "The crystal's structure or ground state is in some doubt; see the notes after the results.", "structure": {"origin_choice": 2, "cell": {"a": 6.21, "b": 10.069, "c": 10.875}, "sites": [["Fe", "16c", 0, 0, 0], ["O", "8a", 0.125, 0.125, 0.125], ["Cl", "16f", 0.125, 0.4448, 0.125]], "relaxed_in": "r²SCAN+U (U = 2.5 eV on Fe)", "starting_structure": "a calculated one from the Alexandria database"}, "values": {"filled_shells": {"Fe 3d": {"electrons_per_atom": 6.2, "centre_eV": -3.3, "lower_mark_eV": -5.6, "upper_mark_eV": -0.3}, "O 2p": {"electrons_per_atom": 5.3, "centre_eV": -3.66, "lower_mark_eV": -6.1, "upper_mark_eV": -1.3}, "Cl 3p": {"electrons_per_atom": 5.6, "centre_eV": -2.81, "lower_mark_eV": -5.0, "upper_mark_eV": -1.0}}, "shares_within_0.3_eV_of_the_valence_band_top_percent": {"Fe 3d": 81, "Cl 3p": 15, "O 2p": 2, "the rest": 1}, "shares_within_0.3_eV_of_the_conduction_band_bottom_percent": {"Fe 3d": 91, "Cl 3p": 2, "O 2p": 2, "the rest": 5}, "shares_of_the_highest_filled_state_percent": {"Fe 3d": 69, "Cl 3p": 28, "O 2p": 2, "the rest": 1}, "shares_of_the_lowest_empty_state_percent": {"Fe 3d": 91, "O 2p": 2, "Cl 3p": 1, "the rest": 7}}, "ground_state": {"method": "r²SCAN+U", "program": "our DFT code", "energy_above_hull_meV_per_atom": 15, "magnetic_order": "antiferromagnetic"}, "notes_on_the_results": {"notes": ["The remaining notes are on the crystal's structure and ground state.", "The lowest calculated mixture of competing phases rests on the fitted energy of Fe, with which that metal's compounds are usually off by 0.1 eV for each of its atoms, and seldom by over 0.3. Alloys and other metal-rich compounds of Fe are left out in r²SCAN+U, and one of them might lower the mixture.", "The electrons with a U may settle in several states, and this is the lowest that a search found in this cell."]}, "run_times": {"this_property": ["Our DFT code, r²SCAN+U single point with density of states (10 atoms, 6×6×6 k-mesh, 12×12×12 k-mesh for the density of states, spin-polarised): 1.7 min on 16 vCPUs (Intel Xeon)."]}}